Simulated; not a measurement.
{"formula": "BaAl4", "space_group": "I4/mmm", "property": "orbital make-up of the electronic states", "method": {"name": "r²SCAN, with Löwdin's projections of the states", "program": "our DFT code", "known_error": "In our tests on 61 crystals, our DFT code and VASP agreed within 0.05 eV on a centre and 1 point on a share nine times in ten, but another choice of orbitals often changes a share by 10 to 60% of itself, and typically moves a centre by 0.1 eV, or by 0.3 for an early metal's d and 0.7 for a metal's p."}, "notes": ["Our DFT code projects the states on free atoms' orbitals, made orthogonal by Löwdin's method, and our own script averages over energy, so counts and shares are approximate.", "A shell's centre is the mean energy of the middle 80% of its filled states, over all its element's atoms, and its marks are the means around their 10% and 90% points. Its count includes its share of the bonds, so a formally empty shell has one too.", "Energies are from the Fermi level, and states are counted down to −17 eV. A shell may have gaps between its marks, so its centre is a mean and needn't be a level. Weight in a distant band can pull a mark far out, and the centre too.", "Densities of states are of both spins, and are converged to about 5%, except beside narrow peaks and in dips. Those at the Fermi level are averaged over about 0.1 eV, so beside a steep edge they take in its tail.", "The rest of the states lies in shells that aren't named, such as most elements' outer s, or in no orbital, as between the atoms. Most metals' empty p shells aren't projected on, so their neighbours' counts and shares take in part of that weight.", "The empty d shell of Ba is projected on for the shares, and not for the counts.", "The d shell of Ba is wide enough to take in part of the neighbours' states, so its weight at the Fermi level can be too high.", "These states are calculated without spin–orbit coupling, which would split Ba 5p."], "structure": {"cell": {"a": 4.57, "c": 11.313}, "sites": [["Ba", "2a", 0, 0, 0], ["Al", "4d", 0, 0.5, 0.25], ["Al", "4e", 0, 0, 0.3805]], "relaxed_in": "r²SCAN", "starting_structure": "a calculated one from the Materials Project"}, "values": {"filled_shells": {"Ba 5p": {"electrons_per_atom": 5.9, "centre_eV": -13.66, "lower_mark_eV": -13.8, "upper_mark_eV": -12.4}, "Al 3p": {"electrons_per_atom": 2.4, "centre_eV": -2.96, "lower_mark_eV": -7.3, "upper_mark_eV": -0.8}}, "states_at_the_fermi_level_per_eV_per_atom": 0.23, "mean_states_per_eV_per_atom_in_ranges_from_the_fermi_level": {"−1.5 to 0 eV": 0.37, "−0.3 to 0 eV": 0.19, "0 to 0.3 eV": 0.26, "0 to 1.5 eV": 0.42}, "shares_at_the_fermi_level_percent": {"Al 3p": 60, "Ba 5d": 19, "the rest": 21}, "states_at_the_fermi_level_per_eV_per_atom_of_its_element": {"Ba 5d": 0.22, "Al 3p": 0.18}}, "ground_state": {"method": "r²SCAN", "program": "our DFT code", "energy_above_hull_meV_per_atom": 0, "magnetic_order": "none"}, "notes_on_the_results": {"notes": ["Within 1.5 eV of the Fermi level the density of states, per eV and atom and averaged over about 0.1 eV, is highest (0.63) at the lower end of that range. Within 1.5 eV of the Fermi level it is lowest (0.18) at −0.15 eV."]}, "run_times": {"this_property": ["Our DFT code, r²SCAN single point with density of states, 2 runs (5 atoms, 9×9×9 k-mesh, 16×16×16 k-mesh for the density of states): 5 to 6 s each on 16 vCPUs (AMD EPYC).", "Of these, the runs added for the analysis of the shells used 96 vCPU-seconds.", "Of these, the runs added for the analysis of the Fermi level used 80 vCPU-seconds."]}}